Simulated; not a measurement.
{"formula": "Fe2Ir6Zn", "space_group": "P4_2/mnm", "property": "orbital make-up of the electronic states", "method": {"name": "r²SCAN, with Löwdin's projections of the states", "program": "our DFT code", "known_error": "In our tests on 61 crystals, our DFT code and VASP agreed within 0.05 eV on a centre and 1 point on a share nine times in ten, but another choice of orbitals often changes a share by 10 to 60% of itself, and typically moves a centre by 0.1 eV, or by 0.3 for an early metal's d and 0.7 for a metal's p."}, "notes": ["Our DFT code projects the states on free atoms' orbitals, made orthogonal by Löwdin's method, and our own script averages over energy, so counts and shares are approximate.", "A shell's centre is the mean energy of the middle 80% of its filled states, over all its element's atoms, and its marks are the means around their 10% and 90% points. Its count includes its share of the bonds, so a formally empty shell has one too.", "In our tests against measurement (in arXiv:1505.05245 and arXiv:2007.11150), r²SCAN put the d states of Zn and Cd 1.6 to 3.2 eV too high.", "Energies are from the Fermi level, and states are counted down to −12 eV, or −17 for Zn 3d. A shell may have gaps between its marks, so its centre is a mean and needn't be a level. Weight in a distant band can pull a mark far out, and the centre too.", "Densities of states are of both spins, and are converged to about 5%, except beside narrow peaks and in dips. Those at the Fermi level are averaged over about 0.1 eV, so beside a steep edge they take in its tail.", "The rest of the states lies in shells that aren't named, such as most elements' outer s, or in no orbital, as between the atoms. Most metals' empty p shells aren't projected on, so their neighbours' counts and shares take in part of that weight.", "These states are calculated without spin–orbit coupling, which would split Ir 5d.", "The remaining notes are on the crystal's structure and ground state.", "r²SCAN puts the magnetic metals Cr, Fe and Co too low in energy beside many of their compounds, so one that has been made can seem unstable, most of all where that element is among its competing phases.", "r²SCAN can give a metal moments that are too large, or that the real one lacks, and can choose the wrong order."], "caution": "The crystal's structure or ground state is in some doubt; see the notes after the results.", "structure": {"cell": {"a": 8.062, "c": 3.821}, "sites": [["Fe", "4f", 0.3282, 0.3282, 0], ["Ir", "4g", 0.3319, 0.6681, 0], ["Ir", "8i", 0.0033, 0.6651, 0], ["Zn", "2a", 0, 0, 0]], "relaxed_in": "r²SCAN", "starting_structure": "a calculated one from the Alexandria database"}, "values": {"filled_shells": {"Fe 3d": {"electrons_per_atom": 6.5, "centre_eV": -3.43, "lower_mark_eV": -5.6, "upper_mark_eV": -0.9}, "Ir 5d": {"electrons_per_atom": 8.0, "centre_eV": -3.56, "lower_mark_eV": -6.4, "upper_mark_eV": -0.8}, "Zn 3d": {"electrons_per_atom": 10.0, "centre_eV": -7.25, "lower_mark_eV": -7.6, "upper_mark_eV": -6.0}}, "states_at_the_fermi_level_per_eV_per_atom": 0.84, "mean_states_per_eV_per_atom_in_ranges_from_the_fermi_level": {"−1.5 to 0 eV": 0.96, "−0.3 to 0 eV": 0.87, "0 to 0.3 eV": 0.76, "0 to 1.5 eV": 0.86}, "shares_at_the_fermi_level_percent": {"Ir 5d": 74, "Fe 3d": 18, "the rest": 8}, "states_at_the_fermi_level_per_eV_per_atom_of_its_element": {"Fe 3d": 0.68, "Ir 5d": 0.93, "Zn 3d": 0.028}}, "ground_state": {"method": "r²SCAN", "program": "our DFT code", "energy_above_hull_meV_per_atom": 95, "magnetic_order": "ferromagnetic", "kind_of_order_is_decided_in_this_method": false}, "notes_on_the_results": {"notes": ["Within 1.5 eV of the Fermi level the density of states, per eV and atom and averaged over about 0.1 eV, is highest (1.16) at the upper end of that range. Within 1.5 eV of the Fermi level it is lowest (0.63) at +0.75 eV.", "The remaining notes are on the crystal's structure and ground state.", "The magnetic order is undecided, since the lowest states are too close to rank with confidence."]}, "run_times": {"this_property": ["Our DFT code, r²SCAN single point with density of states (18 atoms, 225 k-points, 1,088-point k-mesh for the density of states, spin-polarised): 2.2 min on 16 vCPUs (Intel Xeon)."]}}